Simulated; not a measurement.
{"formula": "TlEuMo2O8", "space_group": "P4/nnc", "property": "electric field gradients and quadrupole couplings", "method": {"name": "r²SCAN", "program": "dft", "known_error": "In our tests on 74 crystals, none a known magnet or with a U, 83 quadrupole couplings lay typically 10% from the measured ones, but small ones can be far off, and in four salts with nearly degenerate d orbitals Fe's Mössbauer splittings were mostly 1.6 to 3 times too large."}, "notes": ["The gradients are for atoms at rest. Vzz is the tensor's principal value of largest size. A coupling is the size of eQVzz/h, for the isotope's tabulated quadrupole moment Q (Stone, IAEA, INDC(NDS)-0833, 2021).", "Spin–orbit coupling is left out, which can move the gradients at and beside Tl and Eu. In our tests it moved some heavy elements' by next to nothing, and Bi's in Bi₂Se₃ by over half.", "We haven't compared a gradient at Tl with measurement, so the known error doesn't cover it.", "The gradients are those of the magnetic state, whose order, uneven filling of the orbitals or slight distortion can give a site a gradient or an asymmetry that the structure's symmetry forbids. Where it makes a site's atoms differ, the largest is given. An NQR line leaves out the hyperfine field of that order, which would split it.", "The remaining notes are on the crystal's structure and ground state.", "r²SCAN puts Eu's filled 4f levels too high, which narrows the gap of a compound of divalent Eu or closes it, and its volume can be 5% too small. It also binds trivalent Eu too weakly, by about 0.6 eV for each Eu atom beyond its usual error, in our test against measurement.", "Beside the open 4f shell of trivalent Ce, Eu or Yb, the gap in r²SCAN usually opens at the 4f levels, and was 4 to 8 times too narrow in our tests on five oxides.", "r²SCAN can choose the wrong magnetic order, or give one to a crystal that really has none."], "caution": "Some of these results are doubtful; see the notes after them.", "values": {"sites": {"Tl": {"Vzz_1e21_V_per_m2": 7.4, "asymmetry": 0.0}, "Eu": {"Vzz_1e21_V_per_m2": null}, "Mo": {"Vzz_1e21_V_per_m2": -5.63, "asymmetry": 0.0, "isotope": "95Mo", "quadrupole_coupling_size_MHz": 2.99, "highest_NQR_line_MHz": 0.898}, "O": {"Vzz_1e21_V_per_m2": -2.46, "asymmetry": 0.82, "Vzz_axis": "at 85° to its shortest bond (to Mo)", "isotope": "17O", "quadrupole_coupling_size_MHz": 1.52, "highest_NQR_line_MHz": 0.415}}}, "structure": {"origin_choice": 2, "cell": {"a": 6.261, "c": 9.482}, "sites": [["Tl", "2a", 0.25, 0.25, 0.25], ["Eu", "2b", 0.25, 0.25, 0.75], ["Mo", "4d", 0.25, 0.75, 0], ["O", "16k", 0.0537, 0.637, 0.1116]], "relaxed_in": "r²SCAN", "starting_structure": "a calculated one from the Materials Project"}, "ground_state": {"method": "r²SCAN", "program": "dft", "energy_above_hull_meV_per_atom": 0, "magnetic_order": "ferromagnetic", "kind_of_order_is_decided_in_this_method": false}, "notes_on_the_results": {"notes": ["In 10²¹ V/m², Vzz comes out as +8.3 (asymmetry 0.00) at Eu. That isn't given as a value, since the f shell isn't half full, and this calculation can't be relied on for which of its orbitals are filled.", "By Löwdin's projections, O's p orbital along the axis of Vzz holds 1.65 electrons, and the two across it 1.58 each on average. These counts move charge from anions to cations, so they compare only between sites with like neighbours, and to about 0.03 electron. In our tests an imbalance of under 0.2 electron followed the gradient poorly.", "Where the asymmetry is near 1, Vzz's sign and axis say little.", "The remaining notes are on the crystal's structure and ground state.", "Its Eu has a moment of about 6 μB, which marks it as trivalent, or nearly so. The real trivalent ion has no moment in its ground state, since its orbital moment, which is left out here, cancels its spin. r²SCAN also puts its one empty majority-spin 4f level at or just above the Fermi level, which closes any real gap or makes it far too narrow.", "The magnetic order is undecided, since the lowest states are too close to rank with confidence.", "The gap depends on the order: in r²SCAN and on the same k-points, another state, with opposed spins and no net moment, has a gap that is 0.16 eV wider."]}, "run_times": {"this_property": ["r²SCAN single point with electric field gradients (24 atoms, 108 k-points, spin-polarised): 35 s on 16 vCPUs (AMD EPYC).", "r²SCAN single point (24 atoms, 108 k-points, spin-polarised): 39 s on 16 vCPUs (AMD EPYC).", "Together these used 20 vCPU-minutes."]}}